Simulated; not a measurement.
{"material": "amorphous SiO₂/largely crystalline HfO₂ with an oxide layer of 75% Ba and 25% Ti", "family": "dipole layers between amorphous silica and largely crystalline hafnia", "design": {"dopant": "Ba", "codopant": "Ti", "share": 25}, "added_cations_1e14_per_cm2": {"Ba": 5.44, "Ti": 1.81}, "method": "Learned potentials made this structure. NEP89 quenched the two films, and PET-MAD relaxed them, and then, with every mass set to 25 u, melted the middle of the stack at 5000 K, held it at 3200 K for 4.5 ps, cooled it to 1400 K in 9 ps and then to 100 K, and relaxed it. r²SCAN at 500 eV (PAW, Γ point, dipole correction) then relaxed it for up to 12 steps, towards 0.12 eV/Å. Atoms tagged 0 stayed where the potentials put them, and those tagged 2 moved as one body. The undoped stacks' and crystalline oxides' values were calculated beforehand in the DFT code, with the same PAW files. A threshold shift is the vacuum step of a blank, which is the same stack with a layer of HfO₂, less this stack's.", "check_against_measurements": "This method missed its check: for six elements, differences between mean shifts were 0.32 V off, where 0.25 was allowed and predicting no change gives 0.44. That supports a large change's direction, and not its size. The other quantities are unchecked. No measured shift was compared for Ba. Measured with Ti alone, in other stacks: about +0.25 V for 1 nm of its oxide (Maeng et al., Applied Physics Letters 96, 082905, 2010).", "limits": "There is no silicon channel, gate metal or fixed charge, and the layer was put at the interface by hand. The potentials have no explicit long-range electrostatics. PET-MAD's energies favour large dipoles more than r²SCAN's do, so it probably exaggerates differences between layers. The slab's free faces can set its gap. The melt's height is fixed by an assumed volume for each oxide, which the added thickness mostly repeats.", "note": "This is one small glass. Its step scatters from glass to glass by 0.6 to 1.2 V, depending on the layer, so only the mean of many is a prediction. A state's shares are as the DFT code divides it among the atoms, and another division would give other shares.", "zero_of_the_shifts": "The blank only adds HfO₂ to HfO₂, which should shift nothing, yet its vacuum step lies 0.26 ± 0.05 V from that of the stack with no layer, for an unknown cause. So the zero of these shifts is unsure by about that much, and those from the blank were mostly more negative than the measured ones.", "threshold_shift_of_all_cells_V": {"mean": -1.033, "standard_error": 0.081, "cells": 127, "mean_from_the_stack_with_no_layer": -0.768}, "r2SCAN": {"vacuum_step_hafnia_less_silica_eV": 0.586, "slab_gap_eV": 3.534, "highest_filled_state_shares": {"Si": 0.0, "O": 0.95, "Hf": 0.05, "Ba": 0.0, "Ti": 0.0}, "lowest_empty_state_shares": {"Si": 0.21, "O": 0.69, "Hf": 0.01, "Ba": 0.09, "Ti": 0.01}, "threshold_shift_V": -2.678, "largest_force_left_eV_per_angstrom": 0.089, "dopants": {"Ba": {"effective_coordination_number": 5.42, "oxygen_bond_angstrom": 2.7, "share_of_its_oxygens_on_Si": 0.39, "share_of_its_oxygens_on_Hf": 0.52}, "Ti": {"effective_coordination_number": 3.72, "oxygen_bond_angstrom": 1.805, "share_of_its_oxygens_on_Si": 0.25, "share_of_its_oxygens_on_Hf": 0.5}}, "Si_O_Si_bridges": 45, "oxygens_on_one_Si": 6, "O_O_bonds": 0}, "structure_from_the_learned_potentials": {"cell_angstrom": [10.5, 10.5, 30.0], "elements": "Si O Si Si Si O O O O Si O O Si O O O O O Si O O Si O O Si Si O Si O Si O O O O Si O O Si O Si O O O Si Si O Si Si Si O Si O O O Si O O O O O O O O Si O O O O O Si O O O Hf Hf Hf Hf Hf Hf O Hf O Hf O O O O O Hf Hf O O O O Hf O O O Hf O O O O O Hf O O O O Hf Hf Hf Hf O O O O O O O O Hf O Hf O O O Hf O O O O Hf O O O O Hf O Hf O O Hf O O Ba O O O Ti O Ti O O Ba Ba O O O Ba Ba Ba", "tags": "111101100011101111100011001001100010010001111001001111000110010000110111121221211111212122211222211112121211212212112211112112211122112222221222111111111111111111", "positions_angstrom": [[9.077, 9.069, 11.953], [6.04, 8.632, 9.397], [7.313, 0.346, 13.573], [2.629, 7.807, 9.606], [8.864, 7.868, 6.589], [10.204, 2.545, 11.983], [2.052, 7.259, 11.025], [5.533, 2.681, 6.927], [7.373, 4.471, 6.287], [2.384, 2.802, 9.142], [0.827, 8.682, 14.901], [9.006, 4.186, 10.507], [4.453, 4.394, 11.934], [10.433, 10.126, 8.818], [4.421, 8.482, 13.321], [8.776, 1.366, 9.979], [8.285, 8.454, 10.68], [3.045, 1.708, 10.124], [7.441, 7.767, 9.469], [9.747, 3.645, 5.638], [7.304, 3.575, 8.731], [9.928, 2.061, 6.018], [7.844, 0.711, 15.045], [9.432, 6.85, 14.582], [4.35, 5.27, 9.047], [6.373, 3.944, 7.437], [10.144, 7.997, 12.449], [0.784, 9.171, 7.805], [3.167, 4.187, 8.927], [1.76, 6.003, 12.01], [0.424, 5.178, 11.659], [6.188, 0.344, 5.908], [8.029, 0.079, 7.753], [1.421, 7.861, 8.491], [10.492, 3.794, 10.972], [2.064, 2.247, 7.679], [4.922, 0.519, 8.261], [4.053, 1.328, 11.342], [10.311, 8.581, 6.668], [8.949, 4.845, 6.42], [3.718, 6.763, 9.126], [1.475, 6.547, 13.533], [9.888, 10.444, 11.777], [8.32, 4.766, 9.206], [4.942, 9.88, 9.447], [1.906, 10.106, 7.122], [2.13, 1.106, 6.546], [9.164, 1.377, 11.548], [5.07, 1.144, 6.76], [5.334, 5.141, 7.778], [4.233, 10.03, 13.644], [3.626, 10.31, 15.111], [3.452, 9.215, 9.642], [7.487, 6.127, 9.714], [7.746, 10.481, 6.148], [3.649, 1.097, 5.962], [9.071, 6.394, 5.914], [5.055, 4.969, 10.512], [4.547, 2.752, 11.944], [9.815, 1.931, 7.647], [0.899, 1.515, 5.547], [3.387, 0.509, 12.577], [9.45, 4.824, 7.976], [9.256, 0.728, 8.586], [8.181, 7.773, 8.074], [7.981, 8.925, 5.708], [2.871, 4.84, 11.946], [5.207, 0.334, 10.744], [8.751, 1.072, 5.43], [0.224, 7.6, 13.926], [7.914, 9.373, 13.083], [0.98, 3.266, 9.832], [1.869, 0.951, 20.958], [7.068, 9.149, 24.14], [5.263, 7.46, 19.39], [8.818, 6.565, 23.041], [5.316, 1.313, 23.039], [3.667, 4.691, 20.542], [5.316, 6.562, 23.043], [4.096, 0.7, 18.663], [7.098, 4.831, 20.444], [5.381, 3.654, 20.649], [8.897, 2.381, 19.134], [5.328, 6.212, 21.016], [1.815, 10.444, 24.51], [8.912, 3.794, 20.669], [0.071, 5.156, 22.562], [1.857, 6.418, 20.901], [0.067, 9.152, 24.141], [1.816, 6.563, 23.046], [0.064, 10.406, 22.557], [10.424, 0.977, 18.839], [1.788, 3.989, 20.201], [3.565, 10.401, 22.555], [0.067, 3.899, 24.143], [7.068, 2.426, 22.751], [1.814, 2.75, 24.567], [8.737, 6.327, 20.849], [8.608, 7.483, 18.991], [7.153, 0.945, 18.866], [8.995, 9.093, 20.256], [8.818, 8.001, 24.568], [10.365, 3.934, 18.592], [5.316, 10.442, 24.512], [7.1, 10.176, 20.399], [0.068, 7.682, 22.751], [6.894, 6.25, 19.032], [3.779, 3.467, 18.626], [8.815, 10.442, 24.516], [3.524, 10.347, 20.321], [8.818, 1.314, 23.041], [3.567, 9.149, 24.139], [0.146, 10.355, 20.417], [1.817, 8.003, 24.57], [3.779, 8.253, 18.119], [8.959, 2.309, 17.01], [7.069, 10.399, 22.555], [3.566, 7.675, 22.754], [7.147, 3.489, 18.842], [8.601, 6.305, 17.174], [5.362, 1.056, 20.858], [5.42, 2.278, 19.031], [0.066, 2.434, 22.748], [1.89, 3.898, 18.029], [1.709, 2.878, 16.363], [7.068, 7.676, 22.752], [8.814, 5.192, 24.513], [2.053, 7.214, 19.023], [8.798, 1.077, 20.897], [1.752, 9.143, 19.759], [5.317, 2.75, 24.565], [3.563, 5.149, 22.56], [0.009, 5.088, 20.393], [3.732, 6.047, 19.131], [7.064, 5.15, 22.557], [3.566, 2.426, 22.752], [5.315, 5.191, 24.515], [3.566, 3.898, 24.143], [8.818, 2.75, 24.569], [1.814, 1.315, 23.037], [6.851, 8.724, 18.909], [5.317, 8.001, 24.566], [7.067, 3.898, 24.141], [1.817, 5.193, 24.522], [5.063, 9.006, 20.645], [9.934, 4.523, 15.879], [5.06, 4.917, 13.29], [5.711, 0.329, 13.649], [1.862, 5.787, 17.359], [8.451, 7.643, 16.06], [6.74, 7.859, 15.564], [7.428, 2.339, 16.056], [9.045, 8.849, 17.257], [7.829, 1.415, 12.455], [0.234, 0.345, 16.413], [3.904, 2.614, 15.046], [5.724, 2.151, 16.781], [7.577, 3.699, 15.044], [0.052, 6.742, 19.088], [6.562, 6.878, 13.229], [5.73, 9.973, 16.878], [3.188, 7.571, 15.545]]}, "structure_after_r2SCAN": {"cell_angstrom": [10.5, 10.5, 30.0], "elements": "Si O Si Si Si O O O O Si O O Si O O O O O Si O O Si O O Si Si O Si O Si O O O O Si O O Si O Si O O O Si Si O Si Si Si O Si O O O Si O O O O O O O O Si O O O O O Si O O O Hf Hf Hf Hf Hf Hf O Hf O Hf O O O O O Hf Hf O O O O Hf O O O Hf O O O O O Hf O O O O Hf Hf Hf Hf O O O O O O O O Hf O Hf O O O Hf O O O O Hf O O O O Hf O Hf O O Hf O O Ba O O O Ti O Ti O O Ba Ba O O O Ba Ba Ba", "tags": "111101100011101111100011001001100010010001111001001111000110010000110111121221211111212122211222211112121211212212112211112112211122112222221222111111111111111111", "positions_angstrom": [[9.155, 9.03, 11.955], [6.078, 8.648, 9.4], [7.438, 0.324, 13.615], [2.638, 7.812, 9.604], [8.864, 7.868, 6.589], [10.275, 2.514, 11.955], [2.068, 7.259, 11.015], [5.533, 2.681, 6.927], [7.373, 4.471, 6.287], [2.384, 2.802, 9.142], [0.982, 8.654, 14.882], [9.044, 4.197, 10.51], [4.552, 4.387, 11.92], [10.433, 10.126, 8.818], [4.638, 8.47, 13.369], [8.791, 1.361, 9.981], [8.355, 8.413, 10.677], [3.046, 1.721, 10.153], [7.466, 7.76, 9.487], [9.747, 3.645, 5.638], [7.304, 3.575, 8.731], [9.928, 2.061, 6.018], [8.01, 0.66, 15.07], [9.648, 6.756, 14.61], [4.35, 5.27, 9.047], [6.373, 3.944, 7.437], [10.224, 7.968, 12.467], [0.784, 9.171, 7.805], [3.167, 4.187, 8.927], [1.849, 5.982, 11.998], [0.516, 5.137, 11.665], [6.188, 0.344, 5.908], [8.029, 0.079, 7.753], [1.421, 7.861, 8.491], [10.528, 3.782, 10.969], [2.064, 2.247, 7.679], [4.922, 0.519, 8.261], [4.084, 1.322, 11.36], [10.311, 8.581, 6.668], [8.949, 4.845, 6.42], [3.718, 6.763, 9.126], [1.621, 6.524, 13.516], [9.962, 10.4, 11.709], [8.328, 4.758, 9.217], [4.964, 9.879, 9.456], [1.906, 10.106, 7.122], [2.13, 1.106, 6.546], [9.236, 1.339, 11.542], [5.07, 1.144, 6.76], [5.334, 5.141, 7.778], [4.386, 10.014, 13.684], [3.802, 10.284, 15.16], [3.472, 9.212, 9.635], [7.504, 6.12, 9.704], [7.746, 10.481, 6.148], [3.649, 1.097, 5.962], [9.071, 6.394, 5.914], [5.109, 4.944, 10.469], [4.611, 2.743, 11.926], [9.815, 1.931, 7.647], [0.899, 1.515, 5.547], [3.493, 0.461, 12.602], [9.45, 4.824, 7.976], [9.256, 0.728, 8.586], [8.181, 7.773, 8.074], [7.981, 8.925, 5.708], [2.983, 4.856, 11.912], [5.238, 0.348, 10.727], [8.751, 1.072, 5.43], [0.374, 7.563, 13.924], [8.004, 9.351, 13.078], [0.967, 3.263, 9.787], [2.28, 0.846, 21.026], [7.492, 9.028, 24.214], [5.667, 7.336, 19.436], [9.242, 6.443, 23.115], [5.74, 1.192, 23.113], [4.071, 4.579, 20.625], [5.74, 6.441, 23.116], [4.487, 0.597, 18.756], [7.5, 4.726, 20.524], [5.783, 3.537, 20.727], [9.296, 2.275, 19.214], [5.749, 6.092, 21.072], [2.239, 10.322, 24.584], [9.324, 3.683, 20.74], [0.495, 5.035, 22.636], [2.252, 6.304, 20.97], [0.492, 9.03, 24.215], [2.24, 6.442, 23.12], [0.488, 10.284, 22.631], [10.845, 0.899, 18.909], [2.183, 3.88, 20.268], [3.989, 10.279, 22.629], [0.492, 3.778, 24.217], [7.492, 2.305, 22.825], [2.239, 2.628, 24.64], [9.153, 6.221, 20.908], [9.015, 7.387, 19.082], [7.556, 0.842, 18.932], [9.424, 8.996, 20.312], [9.242, 7.879, 24.642], [10.758, 3.839, 18.649], [5.74, 10.32, 24.586], [7.527, 10.076, 20.465], [0.492, 7.56, 22.825], [7.309, 6.141, 19.103], [4.175, 3.362, 18.696], [9.239, 10.321, 24.59], [3.935, 10.248, 20.429], [9.242, 1.192, 23.115], [3.992, 9.028, 24.213], [0.568, 10.262, 20.49], [2.241, 7.882, 24.644], [4.183, 8.097, 18.087], [9.32, 2.21, 17.053], [7.493, 10.278, 22.629], [3.99, 7.554, 22.828], [7.548, 3.39, 18.911], [8.956, 6.284, 17.234], [5.782, 0.931, 20.929], [5.817, 2.177, 19.128], [0.491, 2.312, 22.822], [2.286, 3.779, 18.112], [2.064, 2.777, 16.432], [7.492, 7.555, 22.826], [9.238, 5.07, 24.587], [2.453, 7.112, 19.103], [9.216, 0.966, 20.954], [2.177, 9.038, 19.82], [5.741, 2.628, 24.639], [3.987, 5.027, 22.633], [0.414, 4.982, 20.471], [4.12, 5.945, 19.223], [7.489, 5.029, 22.631], [3.99, 2.305, 22.826], [5.739, 5.069, 24.589], [3.99, 3.776, 24.217], [9.243, 2.629, 24.642], [2.238, 1.194, 23.111], [7.261, 8.625, 18.989], [5.741, 7.879, 24.64], [7.491, 3.776, 24.215], [2.241, 5.071, 24.596], [5.426, 8.864, 20.68], [10.257, 4.475, 16.046], [5.204, 4.887, 13.262], [5.835, 0.36, 13.658], [2.263, 5.658, 17.409], [8.815, 7.645, 16.146], [7.084, 7.851, 15.658], [7.752, 2.28, 16.151], [9.467, 8.812, 17.332], [7.941, 1.39, 12.487], [0.652, 0.333, 16.483], [4.271, 2.573, 15.163], [6.062, 2.072, 16.879], [7.869, 3.656, 15.142], [0.463, 6.643, 19.136], [6.811, 6.776, 13.441], [6.02, 9.887, 16.98], [3.373, 7.549, 15.602]]}, "run_times": ["melt and quench of 2 cells with the learned potential PET-MAD, 64 runs (162 atoms): 2,388 to 5,431 s each on 4 vCPUs (AMD EPYC, Intel Xeon).", "r²SCAN relaxation, 127 runs (162 atoms): 102 to 823 s each on 16 vCPUs (AMD EPYC, Intel Xeon).", "HSE06 single point, 4 runs (162 atoms): 502 to 1,070 s each on 16 vCPUs (AMD EPYC, Intel Xeon)."]}